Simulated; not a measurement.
{"formula": "YCrTiO5", "space_group": "Pbam", "property": "band gap", "method": {"name": "HSE06, without phonons or spin–orbit coupling", "program": "dft", "known_error": "In our tests on 44 magnetic insulators of 3d metals, HSE06 missed the measured gap, mostly an edge of absorption, by 0.7 eV on average, and was usually too wide."}, "notes": ["Excitations within a partly filled d shell can absorb light far below this gap.", "The remaining notes are on the crystal's structure and ground state.", "r²SCAN+U can choose the wrong magnetic order, or give one to a crystal that really has none."], "values": {"band_gap_eV": 4.0, "gap_type": "direct", "valence_top_at": "Γ", "conduction_bottom_at": "Γ", "least_direct_gap_eV": 4.0, "sizes_of_the_largest_moments_within_atomic_spheres_μB": {"Cr": 2.39}}, "structure": {"cell": {"a": 7.393, "b": 8.529, "c": 5.763}, "sites": [["Y", "4g", 0.1398, 0.3298, 0], ["Cr", "4e", 0, 0, 0.2448], ["Ti", "4h", 0.1184, 0.647, 0.5], ["O", "4f", 0, 0.5, 0.2787], ["O", "4g", 0.1674, 0.0603, 0], ["O", "4h", 0.1563, 0.078, 0.5], ["O", "8i", 0.1105, 0.7894, 0.2468]], "relaxed_in": "r²SCAN+U (U = 1 eV on Cr and 1.4 eV on Ti)", "starting_structure": "a guess, made by putting other elements into another crystal's structure, and relaxing or resizing it with learned potentials"}, "ground_state": {"method": "r²SCAN+U", "program": "dft", "energy_above_hull_meV_per_atom": 0, "band_gap_eV": 2.74, "magnetic_order": "antiferromagnetic"}, "run_times": {"this_property": ["HSE06 single point with band energies (32 atoms, 24 k-points, bands at 4 k-points, spin-polarised): 2.0 min on 16 vCPUs (AMD EPYC)."]}}